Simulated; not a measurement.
{"formula": "Rh2Ir2Cu", "space_group": "P-3m1", "property": "plasma frequency and Fermi velocity", "method": {"name": "r²SCAN", "program": "The DFT code and BoltzTraP2 26.3.1", "known_error": "In our tests on 28 metals, its plasma frequencies missed the measured ones by 13% in the median and were mostly too high, most of all in the magnets Fe and FeSn, at 1.7 and 2.6 times the measured."}, "notes": ["BoltzTraP2 interpolated the bands from 294 irreducible k-points. The sums over the Fermi surface are at 300 K, without spin–orbit coupling. The plasma frequency is Drude's, unscreened. All electrons are taken to have one mean free path λ, which isn't calculated. Correlations that make electrons heavier are left out."], "structure": {"cell": {"a": 2.698, "c": 10.821}, "sites": [["Rh", "2d", "1/3", "2/3", 0.1945], ["Ir", "2d", "1/3", "2/3", 0.6025], ["Cu", "1a", 0, 0, 0]], "relaxed_in": "r²SCAN", "starting_structure": "a calculated one from the Alexandria database"}, "values": {"plasma_frequency_eV": 6.83, "rms_fermi_velocity_1e5_m_per_s": 4.12, "resistivity_times_mean_free_path_1e-16_ohm_m2": 5.07, "lowest_plasma_frequency_eV": 5.0, "highest_plasma_frequency_eV": 7.58, "resistivity_times_mean_free_path_along_best_axis_1e-16_ohm_m2": 4.37, "resistivity_times_mean_free_path_along_worst_axis_1e-16_ohm_m2": 7.46}, "ground_state": {"method": "r²SCAN", "program": "dft", "energy_above_hull_meV_per_atom": 76, "magnetic_order": "none"}, "notes_on_the_results": {"notes": ["The plasma frequency is 7.58 eV in the ab plane and 5.00 along c, with a root mean square of 6.83. On their own k-mesh, these sums have 1.43 states per eV and atom at the Fermi level.", "The resistivity times λ is 4.37 × 10⁻¹⁶ Ω m² in the ab plane and 7.46 along c, with a harmonic mean of 5.07."]}, "run_times": {"this_property": ["r²SCAN single point with band energies, 3 runs (5 atoms, 900 k-points): from 29 s (bands at 320 k-points) to 47 s (bands at 294 k-points) on 4 vCPUs (Intel Xeon), summing to 2.0 min.", "BoltzTraP2, band interpolation and Boltzmann transport, 2 runs (5 atoms): 14 s (11 bands, 147 irreducible k-points) and 17 s (12 bands, 294 irreducible k-points) on 4 vCPUs (Intel Xeon).", "Together these used 10 vCPU-minutes."]}}